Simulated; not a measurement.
{"formula": "Ag6InSb", "space_group": "Pmm2", "property": "plasma frequency and Fermi velocity", "method": {"name": "r²SCAN", "program": "The DFT code and BoltzTraP2 26.3.1", "known_error": "In our tests on 28 metals, its plasma frequencies missed the measured ones by 13% in the median and were mostly too high, most of all in the magnets Fe and FeSn, at 1.7 and 2.6 times the measured."}, "notes": ["BoltzTraP2 interpolated the bands from 581 irreducible k-points. The sums over the Fermi surface are at 300 K, without spin–orbit coupling. The plasma frequency is Drude's, unscreened. All electrons are taken to have one mean free path λ, which isn't calculated. Correlations that make electrons heavier are left out."], "structure": {"cell": {"a": 4.779, "b": 6.038, "c": 5.237}, "sites": [["Ag", "1a", 0, 0, 0], ["Ag", "1d", 0.5, 0.5, 0.3464], ["Ag", "2g", 0, 0.2548, 0.5191], ["Ag", "2h", 0.5, 0.2553, 0.8425], ["In", "1b", 0, 0.5, 0.011], ["Sb", "1c", 0.5, 0, 0.3476]], "relaxed_in": "r²SCAN", "starting_structure": "a calculated one, made by putting other elements into a structure from the Materials Project or the Crystallography Open Database and relaxing it with the learned potential PET-OMat"}, "values": {"plasma_frequency_eV": 5.62, "rms_fermi_velocity_1e5_m_per_s": 9.22, "resistivity_times_mean_free_path_1e-16_ohm_m2": 15.1, "lowest_plasma_frequency_eV": 5.11, "highest_plasma_frequency_eV": 6.47, "resistivity_times_mean_free_path_along_best_axis_1e-16_ohm_m2": 12.4, "resistivity_times_mean_free_path_along_worst_axis_1e-16_ohm_m2": 17.0}, "ground_state": {"method": "r²SCAN", "program": "dft", "energy_above_hull_meV_per_atom": 59, "magnetic_order": "none"}, "notes_on_the_results": {"notes": ["The plasma frequency is 6.47 eV along a, 5.17 along c and 5.11 along b, with a root mean square of 5.62. On their own k-mesh, these sums have 0.27 states per eV and atom at the Fermi level.", "The resistivity times λ is 12.4 × 10⁻¹⁶ Ω m² along a, 16.8 along b and 17.0 along c, with a harmonic mean of 15.1."]}, "run_times": {"this_property": ["r²SCAN single point with band energies (8 atoms, 300 k-points, bands at 96 k-points): 32 s on 4 vCPUs (AMD EPYC).", "r²SCAN single point with band energies, 4 runs (8 atoms, 300 k-points): from 16 s (bands at 240 k-points) to 22 s (bands at 581 k-points) on 16 vCPUs (AMD EPYC), summing to 80 s.", "BoltzTraP2, band interpolation and Boltzmann transport, 3 runs (8 atoms, 5 bands): from 10 s (240 irreducible k-points) to 20 s (581 irreducible k-points) on 4 vCPUs (AMD EPYC), summing to 43 s.", "Together these used 26 vCPU-minutes."]}}